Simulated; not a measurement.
{"formula": "LiPuHfS4", "space_group": "Imma", "property": "refractive index and optical absorption", "method": {"name": "r²SCAN by independent particles, moved to HSE06's gap, without excitons, local fields, phonons or spin–orbit coupling", "program": "dft"}, "notes": ["Optical spectrum by independent particles, in the DFT code with r²SCAN, without excitons, local fields, phonons or spin–orbit coupling. Every transition is moved up by 1.30 eV, which makes the least direct gap 1.41 eV, as in HSE06. That is also its band gap.", "The remaining notes are on the crystal's structure and ground state.", "A partly filled 5f shell has several states in r²SCAN, and a calculation can end in one that is up to 0.1 eV per atom above the lowest, with another gap and another ranking of the magnetic orders.", "r²SCAN puts the filled 5f levels of plutonium too high and the empty ones too low, so the real gap may be much wider than r²SCAN's.", "With spin–orbit coupling a gap in r²SCAN is usually too narrow, so it needn't be nearer the real one than the gap without.", "r²SCAN can choose the wrong magnetic order, or give one to a crystal that really has none."], "caution": "Some of these results are doubtful; see the notes after them.", "values": {"refractive_index_at_589_nm": null, "onset_of_direct_absorption_at_1_per_μm_eV": null}, "structure": {"cell": {"a": 7.473, "b": 8.096, "c": 11.077}, "sites": [["Li", "4e", 0, 0.25, 0.6219], ["Pu", "4a", 0, 0, 0], ["Hf", "4c", 0.25, 0.25, 0.25], ["S", "8h", 0, 0.031, 0.2511], ["S", "8i", 0.2489, 0.25, 0.0211]], "relaxed_in": "r²SCAN", "starting_structure": "a calculated one from the Alexandria database"}, "ground_state": {"method": "r²SCAN", "program": "dft", "energy_above_hull_meV_per_atom": 29, "magnetic_order": "ferromagnetic", "kind_of_order_is_decided_in_this_method": false}, "notes_on_the_results": {"notes": ["The unshifted direct gap is under 0.15 eV. The dipoles grow as one over that gap, and a shift doesn't shrink them, so the absorption near the edge can be far too high. So none of the figures in these notes is given as a value.", "The transition across r²SCAN's least direct gap, at Γ, is forbidden or nearly so: its Kane energy 2|p|²/m is under 0.01 eV. The first one at that point whose mean Kane energy is 1 eV or more lies 1.47 eV higher.", "Averaged over polarisations, absorption reaches 1 per μm (10⁴ cm⁻¹) at 1.50 eV, which is 0.09 eV above the band gap of 1.41 eV, and 10 per μm at 2.12 eV. At 589 nm (2.10 eV) it is 9.0 per μm.", "Some polarisation reaches 1 per μm at 1.47 eV, and at 1.75 eV all of them do, a spread of 0.28 eV. By axis, it is first reached at 1.63 eV along a, 1.75 eV along b and 1.47 eV along c.", "Up to 8 eV, the mean ε₂, smoothed by 0.1 eV, has peaks of 2.1 at 2.1 eV, 2.8 at 3.0 eV and 6.0 at 5.0 eV.", "With the ions held, the mean permittivity is 6.16 in the static limit, for a long-wave index of 2.48 and a birefringence of 0.047. At 589 nm the mean refractive index is 2.74 (2.48 along a, 3.05 along b and 2.67 along c), with a birefringence of 0.565. That photon's energy lies above the direct gap, so the index there is the real part of a complex one, and can change fast with the wavelength. The mean index doesn't rise from 656 nm to 486, where it is 2.74 and 2.65, so it has no Abbe number.", "Sunlight (AM1.5G) offers 32.4 mA/cm² above the band gap of 1.41 eV, of which a film 500 nm thick on a mirror, with no reflection at its front, absorbs 28.4. With only the radiative loss of a perfect absorber with that gap, the film's efficiency would be 29.1%.", "The shift exceeds the gap that it corrects, so the strength of the absorption near the edge is uncertain. In a magnet one shift for all transitions is crude, and those within an ion's own shell, which colour many such crystals, are missing. With Pu, spin–orbit coupling could lower the edge by anything from almost nothing to about 1.2 eV, and no value from this spectrum is corrected for that. If p, d or f levels of Pu form a band edge, spin–orbit coupling mixes them, which can brighten a weak or forbidden transition, though not one that parity forbids, and can shrink the spread between polarisations. r²SCAN misplaces the f levels of Pu, so the transitions from or to them are unreliable.", "The remaining notes are on the crystal's structure and ground state.", "The ground state's moments on plutonium are the spins alone, without the orbital moments that spin–orbit coupling brings. The real moments on plutonium, and their order, may be quite different, or they may vanish.", "The magnetic order is undecided, since the lowest states are too close to rank with confidence.", "The gap depends on the order: in r²SCAN and on the same k-points, another state, with opposed spins and no net moment, has a gap that is 0.16 eV wider."], "on_the_method": {"known_error": "Our tests don't cover a spectrum that fails its checks."}}, "run_times": {"this_property": ["HSE06 single point with band energies, 2 runs (14 atoms, 3×3×3 k-mesh, bands at 5 k-points, spin-polarised): 6.8 to 40 min each on 16 vCPUs (Intel Xeon).", "PBEsol+U single point, 3 runs (14 atoms, 2×2×2 k-mesh, spin-polarised): 21 to 87 s each on 4 vCPUs (Intel Xeon), summing to 2.4 min.", "PBEsol+U search for the lowest filling of the orbitals (14 atoms, 2×2×2 k-mesh, spin-polarised, light settings): 3.0 min on 4 vCPUs (Intel Xeon).", "r²SCAN single point with independent-particle optics, 2 runs (14 atoms, 128 k-points, spin-polarised): 56 s (1 k-point for the optics, 52 empty bands) and 11 min (96 empty bands, k·p interpolation between the k-points) on 16 vCPUs (Intel Xeon).", "Together these used 16 vCPU-hours."]}}